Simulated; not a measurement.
{"formula": "YSc5Ga3", "space_group": "P6_3/mcm", "property": "magnetic moments under pressure", "method": {"name": "r²SCAN, from cells of slightly less and more volume with the shape and atoms relaxed, at 0 K", "program": "dft", "known_error": "In our tests of r²SCAN on three strongly magnetic metals, the net moment's fall with pressure was within 12% of the measured one in two of them, but three times too small in YFe₂, and in 29 crystals whose d ln m/d ln V was 1 or more, another meta-GGA found no magnetic order in half, and typically differed by a factor of two in the rest."}, "caution": "The crystal's structure or ground state is in some doubt; see the notes after the results.", "structure": {"cell": {"a": 8.398, "c": 6.261}, "sites": [["Y", "2b", 0, 0, 0], ["Sc", "4d", "1/3", "2/3", 0], ["Sc", "6g", 0.3401, 0, 0.25], ["Ga", "6g", 0.6668, 0, 0.25]], "relaxed_in": "r²SCAN", "starting_structure": "a calculated one from the Alexandria database"}, "values": {"log_moment_slope_with_log_volume": 0.3, "hydrostatic_bulk_modulus_GPa": 71.4}, "ground_state": {"method": "r²SCAN", "program": "dft", "energy_above_hull_meV_per_atom": 44, "magnetic_order": "ferromagnetic"}, "notes_on_the_results": {"notes": ["With 2% less and more volume (steps of 0.02 in ln V), and the shape and atoms relaxed, in the same magnetic order, the pressure changes by +1.49 and −1.37 GPa, which is a bulk modulus of 71.4 GPa. Each 1% of volume changes a by 0.28% and c by 0.44%.", "The integral of the spin density's size, which is 0.34 μB per atom, changes by −0.67% when squeezed and by +0.54% when stretched, so d ln m/d ln V is 0.30. The net moment changes by −0.006 and +0.001 μB per formula unit.", "The remaining notes are on the crystal's structure and ground state.", "DFT often gives a metal weak moments that the real one lacks, so this one's may not be real."]}, "run_times": {"this_property": ["r²SCAN relaxation in a fixed cell, 5 runs (18 atoms, 288 k-points, spin-polarised): from 42 s (1 step) to 2.1 min (4 steps) on 16 vCPUs (Intel Xeon), summing to 6.2 min."]}}